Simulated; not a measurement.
{"material": "amorphous La₀.₆Zr₀.₄O₁.₇ on AlGaAs₂", "family": "amorphous insulators on silicon, germanium and other cubic channels", "design": {"channel": "AlGaAs2", "host": "La", "guest": "Zr", "share": 0.4, "nitrogen": 0}, "what": "one cell of amorphous La₀.₆Zr₀.₄O₁.₇", "formula": "La22Zr15O63", "method": "Quenched from the melt with the learned potential PET-MAD, which also gave the vibrations, and relaxed with its cell in r²SCAN (our DFT code). The gap with vibrations is from one snapshot, so its difference from the gap at rest is noisy. A gap is at Γ. It passes over one filled level for every 20 anions, and up to as many empty ones that are spread over fewer than ten atoms. The optical permittivity is from r²SCAN in VASP.", "check_against_measurements": {"summary": "This method failed its check, against internal photoemission from one group on 12 channels and photoemission from seven groups on silicon. Between channels, a change in the insulator's conduction edge over the channel's valence edge was 0.68 eV off (root mean square), where 0.5 was allowed and predicting no change gives 0.70. A change of insulator was 0.69 eV off for electrons, against 0.64, and 0.87 for holes, against 0.92. Without silica, both were about twice as far off as predicting no change. Against internal photoemission, the conduction edges of insulators other than silica lay 0.5 eV too low on silicon, on average, and 0.5 eV too high on germanium. Barriers for holes were 0.7 eV too high on average, and Al₂O₃'s and HfO₂'s on silicon 0.9 to 2.3 eV too high. Nine of the alloy channels weren't compared, SiGe among them. The channel's gap, which the barrier for electrons subtracts, is unchecked, as are the density, the permittivity and the bonds.", "properties": {}}, "caveats": ["By our own rule, a cell is partly crystallised if its cations' strongest Bragg peak is over half a perfect crystal's. Glassy ones have 0.15 to 0.4 of it, and some lie between.", "The hybrid's gaps of these glasses can miss those of real films by about 2 eV either way. Silica's is 9.9 eV against a measured 8.9 (Afanas'ev and Stesmans, 2000)."], "quench_ps": 13.8, "partly_crystallised": false, "density_g_cm3": 5.762, "optical_permittivity_zz": 4.303, "gap_ev": {"r2scan": 4.214, "hse06": 5.224, "dielectric_dependent_pbe0": 5.816, "dielectric_dependent_pbe0_with_vibrations": 5.609}, "cations": {"La": {"anions_around": 7.0, "median_bond_angstrom": 2.497}, "Zr": {"anions_around": 6.0, "median_bond_angstrom": 2.101}}, "largest_force_left_ev_angstrom": 0.049, "structure_from_learned_potential": {"lattice_angstrom": [[11.601, 0.0, 0.0], [0.0, 11.601, 0.0], [0.0, 0.0, 11.601]], "sites_fractional": [["Zr", 0.5938, 0.4616, 0.4716], ["Zr", 0.3004, 0.0848, 0.6951], ["O", 0.4393, 0.3999, 0.5552], ["La", 0.7496, 0.8447, 0.8251], ["La", 0.0948, 0.8614, 0.8424], ["O", 0.5223, 0.8708, 0.3356], ["Zr", 0.9236, 0.9497, 0.2896], ["La", 0.9009, 0.0279, 0.6216], ["O", 0.404, 0.2615, 0.3425], ["O", 0.7509, 0.7089, 0.2441], ["Zr", 0.4102, 0.3561, 0.7604], ["O", 0.3226, 0.1182, 0.5229], ["O", 0.5645, 0.3918, 0.8415], ["La", 0.9262, 0.0782, 0.0043], ["O", 0.7943, 0.0199, 0.39], ["O", 0.6993, 0.7677, 0.9939], ["O", 0.4997, 0.2131, 0.6821], ["Zr", 0.0411, 0.2645, 0.2379], ["O", 0.2709, 0.7587, 0.2154], ["O", 0.7497, 0.6369, 0.7862], ["La", 0.127, 0.6065, 0.2384], ["La", 0.5803, 0.2553, 0.0172], ["O", 0.7002, 0.0238, 0.6672], ["O", 0.9115, 0.9898, 0.8184], ["O", 0.8962, 0.2452, 0.1405], ["O", 0.3292, 0.3636, 0.9219], ["O", 0.0377, 0.773, 0.6592], ["O", 0.8824, 0.6046, 0.577], ["La", 0.4231, 0.6991, 0.3671], ["O", 0.4066, 0.2266, 0.1027], ["Zr", 0.3725, 0.9651, 0.9506], ["O", 0.5358, 0.9386, 0.8787], ["La", 0.7155, 0.1898, 0.3256], ["O", 0.5771, 0.4335, 0.1066], ["La", 0.619, 0.577, 0.9362], ["La", 0.4056, 0.7702, 0.7197], ["Zr", 0.2531, 0.221, 0.0023], ["Zr", 0.5655, 0.0666, 0.7656], ["O", 0.8743, 0.3908, 0.8333], ["La", 0.2468, 0.5207, 0.5476], ["O", 0.0028, 0.9208, 0.4542], ["O", 0.1681, 0.6677, 0.8242], ["Zr", 0.2437, 0.5358, 0.8998], ["La", 0.6181, 0.9193, 0.5046], ["La", 0.4254, 0.0708, 0.2469], ["La", 0.9381, 0.4233, 0.0251], ["O", 0.2478, 0.986, 0.2944], ["O", 0.895, 0.2239, 0.634], ["O", 0.5271, 0.6709, 0.1515], ["O", 0.3851, 0.1266, 0.8694], ["O", 0.4287, 0.6733, 0.9098], ["O", 0.0569, 0.6196, 0.4321], ["O", 0.5934, 0.6452, 0.4881], ["O", 0.1292, 0.063, 0.6562], ["O", 0.2813, 0.5302, 0.347], ["O", 0.7396, 0.4572, 0.352], ["O", 0.6761, 0.1637, 0.866], ["Zr", 0.378, 0.7187, 0.0732], ["La", 0.1488, 0.0726, 0.4418], ["O", 0.0909, 0.1919, 0.9363], ["O", 0.2651, 0.2595, 0.7135], ["Zr", 0.1756, 0.9054, 0.1539], ["O", 0.2632, 0.0517, 0.0654], ["O", 0.8302, 0.9435, 0.1433], ["O", 0.6013, 0.7822, 0.6818], ["O", 0.3361, 0.6979, 0.5484], ["Zr", 0.7143, 0.6579, 0.6148], ["O", 0.4541, 0.9808, 0.65], ["O", 0.0315, 0.0707, 0.2409], ["O", 0.6188, 0.1206, 0.1733], ["O", 0.0679, 0.4461, 0.6204], ["O", 0.6366, 0.2893, 0.4865], ["O", 0.2865, 0.5645, 0.0739], ["O", 0.778, 0.5415, 0.0723], ["O", 0.8031, 0.8137, 0.5579], ["O", 0.5555, 0.0952, 0.4142], ["O", 0.5197, 0.5142, 0.3197], ["O", 0.0267, 0.5918, 0.0649], ["La", 0.9404, 0.4441, 0.4611], ["La", 0.6356, 0.8642, 0.1624], ["O", 0.4461, 0.8973, 0.0958], ["O", 0.0311, 0.8138, 0.2351], ["O", 0.046, 0.9294, 0.0316], ["O", 0.1843, 0.3011, 0.1446], ["La", 0.0603, 0.2847, 0.7445], ["O", 0.6919, 0.4797, 0.6146], ["La", 0.7296, 0.3092, 0.7185], ["La", 0.9719, 0.5884, 0.7711], ["Zr", 0.9703, 0.7502, 0.5138], ["La", 0.8912, 0.7345, 0.08], ["O", 0.3361, 0.5121, 0.7436], ["O", 0.9271, 0.7524, 0.8832], ["O", 0.0018, 0.431, 0.2617], ["O", 0.0435, 0.2476, 0.4081], ["La", 0.3828, 0.4099, 0.2074], ["O", 0.2533, 0.8334, 0.001], ["O", 0.2876, 0.9293, 0.7953], ["Zr", 0.6724, 0.5549, 0.2196], ["Zr", 0.4658, 0.2218, 0.4985], ["O", 0.0996, 0.4457, 0.88]]}, "structure_after_r2scan": {"lattice_angstrom": [[11.531, -0.046, 0.122], [-0.046, 11.576, 0.049], [0.122, 0.049, 11.729]], "sites_fractional": [["Zr", 0.6002, 0.4584, 0.466], ["Zr", 0.2997, 0.0856, 0.6957], ["O", 0.444, 0.3997, 0.5549], ["La", 0.7486, 0.8421, 0.8207], ["La", 0.0925, 0.8645, 0.8429], ["O", 0.526, 0.8681, 0.3358], ["Zr", 0.9221, 0.9501, 0.295], ["La", 0.9033, 0.0336, 0.6228], ["O", 0.3947, 0.2594, 0.3455], ["O", 0.7457, 0.7049, 0.2385], ["Zr", 0.4126, 0.3579, 0.7565], ["O", 0.3221, 0.1171, 0.5271], ["O", 0.5659, 0.3963, 0.836], ["La", 0.923, 0.0778, 0.0091], ["O", 0.7949, 0.0243, 0.396], ["O", 0.699, 0.7707, 0.9914], ["O", 0.4991, 0.2126, 0.6789], ["Zr", 0.0373, 0.266, 0.2418], ["O", 0.2695, 0.7598, 0.216], ["O", 0.7469, 0.6304, 0.7818], ["La", 0.1248, 0.6066, 0.244], ["La", 0.5727, 0.2551, 0.012], ["O", 0.7018, 0.0192, 0.669], ["O", 0.9094, 0.9917, 0.8211], ["O", 0.8926, 0.2459, 0.1468], ["O", 0.3324, 0.3652, 0.9204], ["O", 0.037, 0.7803, 0.6616], ["O", 0.8905, 0.6072, 0.5827], ["La", 0.4265, 0.6961, 0.3665], ["O", 0.3999, 0.2274, 0.1058], ["Zr", 0.3715, 0.9658, 0.9505], ["O", 0.5343, 0.9351, 0.8748], ["La", 0.7182, 0.1905, 0.3152], ["O", 0.5749, 0.4325, 0.1023], ["La", 0.6174, 0.5771, 0.9374], ["La", 0.4015, 0.7666, 0.7202], ["Zr", 0.2508, 0.2237, 0.0036], ["Zr", 0.5643, 0.0664, 0.7646], ["O", 0.8776, 0.3889, 0.8382], ["La", 0.2488, 0.5205, 0.5472], ["O", 0.0049, 0.9252, 0.4564], ["O", 0.1762, 0.6718, 0.8202], ["Zr", 0.2503, 0.54, 0.8992], ["La", 0.6187, 0.9211, 0.5049], ["La", 0.4262, 0.0715, 0.2469], ["La", 0.9437, 0.4233, 0.0275], ["O", 0.2449, 0.9875, 0.291], ["O", 0.8974, 0.2296, 0.6363], ["O", 0.5228, 0.6686, 0.1485], ["O", 0.3921, 0.1278, 0.8719], ["O", 0.4229, 0.668, 0.9113], ["O", 0.0622, 0.6203, 0.4376], ["O", 0.594, 0.6385, 0.4903], ["O", 0.1279, 0.0646, 0.6599], ["O", 0.2829, 0.5304, 0.3476], ["O", 0.7417, 0.4507, 0.3409], ["O", 0.6735, 0.1648, 0.8631], ["Zr", 0.3742, 0.7186, 0.0744], ["La", 0.1515, 0.0755, 0.4412], ["O", 0.0863, 0.1971, 0.9418], ["O", 0.2657, 0.2585, 0.7209], ["Zr", 0.1728, 0.9061, 0.1545], ["O", 0.2572, 0.0529, 0.0607], ["O", 0.827, 0.9478, 0.1522], ["O", 0.5999, 0.7757, 0.6805], ["O", 0.3372, 0.6999, 0.5477], ["Zr", 0.7167, 0.6548, 0.612], ["O", 0.4561, 0.9806, 0.6496], ["O", 0.0301, 0.071, 0.2413], ["O", 0.6176, 0.1233, 0.1657], ["O", 0.0703, 0.4445, 0.6218], ["O", 0.6374, 0.2851, 0.4764], ["O", 0.2832, 0.5635, 0.0754], ["O", 0.7793, 0.5405, 0.0665], ["O", 0.803, 0.8088, 0.5511], ["O", 0.5514, 0.0933, 0.4093], ["O", 0.5223, 0.5111, 0.3185], ["O", 0.0255, 0.5928, 0.0727], ["La", 0.937, 0.4397, 0.4708], ["La", 0.633, 0.8627, 0.1607], ["O", 0.4439, 0.8996, 0.095], ["O", 0.0282, 0.8137, 0.2395], ["O", 0.0407, 0.9257, 0.034], ["O", 0.1787, 0.3042, 0.143], ["La", 0.0601, 0.2861, 0.7501], ["O", 0.7144, 0.4728, 0.5953], ["La", 0.734, 0.3148, 0.7238], ["La", 0.9754, 0.5895, 0.7709], ["Zr", 0.9763, 0.7524, 0.5163], ["La", 0.8923, 0.7366, 0.0793], ["O", 0.3401, 0.5146, 0.7403], ["O", 0.9268, 0.748, 0.8828], ["O", 0.0007, 0.4308, 0.2715], ["O", 0.0399, 0.244, 0.41], ["La", 0.3802, 0.4103, 0.2088], ["O", 0.2514, 0.8336, 0.0027], ["O", 0.2871, 0.9323, 0.7975], ["Zr", 0.6733, 0.5493, 0.2138], ["Zr", 0.4667, 0.221, 0.4951], ["O", 0.1028, 0.4512, 0.8809]]}, "run_times": ["r²SCAN and HSE06 on the channel's crystal in our DFT code (8 atoms): 41 s on 16 vCPUs (AMD EPYC).", "melt, quench and vibrations of the glass with PET-MAD, 6 runs (100 atoms): 2,197 to 2,716 s each on 4 vCPUs (AMD EPYC).", "r²SCAN relaxation of the glass in our DFT code, 6 runs (100 atoms): 167 to 1,066 s each on 16 vCPUs (AMD EPYC, Intel Xeon).", "levels of the glass in our DFT code, once with HSE06 and twice with dielectric-dependent PBE0, 6 runs (100 atoms): 274 to 711 s each on 16 vCPUs (AMD EPYC, Intel Xeon).", "melt and quench of the insulator on the channel with PET-MAD, 10 runs (216 atoms): 861 to 2,227 s each on 16 vCPUs (AMD EPYC, Intel Xeon).", "r²SCAN relaxation of the stack in our DFT code, 10 runs (216 atoms): 243 to 708 s each on 16 vCPUs (Intel Xeon)."]}